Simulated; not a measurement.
{"material": "bilayer SnPS₃", "family": "van der Waals bilayers", "design": {"layer": "SnPS3"}, "joint": "bilayer SnPS₃", "method": "Two layers in vacuum, at 0 K, with their atoms and lattice relaxed in r²SCAN+rVV10 (PAW, 500 eV, and 700 eV for the lattice). They are also pressed up to 1.2 Å closer and relaxed again, and the lower minimum is kept. Stiffnesses are those between the layers' centres of mass, with each plane of atoms free to move as a whole, and that for shear is the mean of two directions. The parted layers keep the joint's lattice. Where a crystal has two unlike gaps that alternate, only one is calculated. Band gaps are found on a k-mesh, where any spin–orbit shift is r²SCAN's, and any shift to HSE06 is interpolated from a mesh that may be coarser. Energies and forces have no spin–orbit coupling or dipole correction. No other stacking, magnetic order or charge-density wave is sought.", "check_against_measurements": {"summary": "Against the shear modes of few-layer graphene, hBN and 18 stacks of chalcogenides, measured by Raman scattering or pump and probe, the mean shear stiffness was 38% off in a change between two of them, and it met the check's bar only without Bi₂Te₃ (Zhao et al., 2014), which had been set aside beforehand. It was too low in every case, and by 26 to 62% in the tellurides, among them MnBi₂Te₄ (Bartram et al., 2022), the only magnet or ternary, and one crystal's softer direction was threefold off (Froehlicher et al., 2017). Against breathing modes the normal stiffness was too low in 17 of 20 crystals, and most of its error is from Bi₂Te₃ and MnBi₂Te₄, whose measurements others contradict. The gap was 0.15 Å wider on average than 26 bulk crystals' (Crystallography Open Database), or 0.08 Å without the four whose outermost atoms are pnictogens. The work of separation missed its bar, and at 0.19 J/m² off in a change did no better than predicting none.", "properties": {"shear stiffness": {"bar": "met", "least_change_taken_as_resolved": "40%"}, "normal stiffness": {"bar": "missed, with an error in a change of 76% on all 20 crystals, against a bar of 28%, and 104% for predicting no change", "least_change_taken_as_resolved": "80%"}, "gap between the layers": {"bar": "missed, with an error in a change of 0.33 Å, against a bar of 0.15, and 0.64 for predicting no change", "least_change_taken_as_resolved": "0.35 Å"}}, "failed": {"work of separation": "an error in a change of 0.19 J/m², against a bar of 0.10 and 0.19 for predicting no change"}}, "start": "The layers began as they lie in a library's structure of the crystal, which a learned potential had relaxed. Their gap began at 3.53 Å. Once relaxed, they were pressed 1.2 Å closer and relaxed again, which led to the same energy, within 0.002 J/m².", "spins": "The calculation has no spin polarisation.", "k_mesh": [10, 10], "values": {"normal_stiffness_GPa_per_nm": 37.3, "breathing_mode_per_cm": 31.0, "breathing_mode_share_of_rigid_motion": 0.99, "shear_stiffness_GPa_per_nm": 9.9, "shear_modes_per_cm": [15.9, 16.0], "gap_between_outermost_nuclei_angstrom": 3.101, "nearest_atoms": "S–S", "nearest_distance_angstrom": 3.7, "work_of_separation_J_per_m2": 0.216, "rigid_pull_angstrom_and_J_per_m2": [[-0.354, 0.036], [-0.174, 0.0073], [0.006, 0.0], [0.186, 0.006], [0.366, 0.0194], [0.546, 0.0366], [0.726, 0.0549], [0.906, 0.0728], [1.086, 0.0895]], "one_layer_as_it_lies_in_the_joint": {"method": "HSE06 plus r²SCAN's spin–orbit shift", "band_gap_eV": 2.29}, "bilayer": {"method": "HSE06 plus r²SCAN's spin–orbit shift", "band_gap_eV": 2.21}}, "structure_before_relaxing": {"lattice_angstrom": [[6.7113, 0.0, 0.0], [-3.3557, 5.8122, 0.0], [0.0, 0.0, 25.92]], "symbols": ["Sn", "Sn", "S", "S", "S", "S", "S", "S", "P", "P", "Sn", "Sn", "S", "S", "S", "S", "S", "S", "P", "P"], "positions_angstrom": [[0.0, 0.0, 9.793], [3.356, 1.937, 9.193], [-0.665, 2.026, 7.792], [1.269, 2.375, 11.194], [-1.269, 5.375, 7.792], [-1.933, 3.526, 11.194], [1.933, 4.224, 7.792], [0.665, 5.723, 11.194], [0.0, 3.875, 8.373], [0.0, 3.875, 10.613], [3.356, 1.937, 16.727], [0.0, 3.875, 16.127], [2.691, 3.964, 14.726], [-2.087, 4.312, 18.128], [5.443, 1.5, 14.726], [1.422, 5.463, 18.128], [1.933, 0.349, 14.726], [0.665, 1.849, 18.128], [0.0, 0.0, 15.307], [0.0, 0.0, 17.547]], "layer": [0, 0, 0, 0, 0, 0, 0, 0, 0, 0, 1, 1, 1, 1, 1, 1, 1, 1, 1, 1]}, "structure": {"lattice_angstrom": [[6.5833, 0.0, 0.0], [-3.2917, 5.7013, 0.0], [0.0, 0.0, 25.92]], "symbols": ["Sn", "Sn", "S", "S", "S", "S", "S", "S", "P", "P", "Sn", "Sn", "S", "S", "S", "S", "S", "S", "P", "P"], "positions_angstrom": [[0.0, 0.0, 10.148], [3.292, 1.9, 9.345], [-0.574, 1.929, 8.073], [1.325, 2.366, 11.406], [-1.334, 5.234, 8.073], [-1.905, 3.371, 11.406], [1.908, 4.239, 8.073], [0.58, 5.666, 11.406], [0.0, 3.801, 8.626], [0.0, 3.801, 10.839], [3.292, 1.9, 16.569], [0.0, 3.801, 15.766], [2.711, 3.837, 14.508], [-1.958, 4.268, 17.841], [5.259, 1.435, 14.508], [1.384, 5.263, 17.841], [1.905, 0.43, 14.508], [0.574, 1.872, 17.841], [0.0, 0.0, 15.075], [0.0, 0.0, 17.288]], "layer": [0, 0, 0, 0, 0, 0, 0, 0, 0, 0, 1, 1, 1, 1, 1, 1, 1, 1, 1, 1]}, "run_times": ["r²SCAN+rVV10 relaxation of the lattice in the DFT code, 2 runs (20 atoms): 167 to 242 s each on 16 vCPUs (Intel Xeon).", "r²SCAN+rVV10 relaxation, 3 runs (10 to 20 atoms): 9 to 59 s each on 16 vCPUs (AMD EPYC).", "r²SCAN+rVV10 single points, 9 runs (20 atoms): 91 to 672 s each on 16 vCPUs (AMD EPYC, Intel Xeon).", "r²SCAN+rVV10 band edges, 4 runs (10 to 20 atoms): 7 to 20 s each on 16 vCPUs (AMD EPYC).", "r²SCAN spin–orbit band edges (10 atoms): 37 s on 16 vCPUs (AMD EPYC).", "HSE06 band edges, 2 runs (10 to 20 atoms): 43 to 119 s each on 16 vCPUs (Intel Xeon).", "r²SCAN spin–orbit band edges (20 atoms): 34 s on 60 vCPUs (AMD EPYC)."]}